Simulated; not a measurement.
{"formula": "InGa5Sn4", "space_group": "P4/mmm", "property": "orbital make-up of the electronic states", "method": {"name": "r²SCAN, with Löwdin's projections of the states", "program": "our DFT code", "known_error": "In our tests on 61 crystals, our DFT code and VASP agreed within 0.05 eV on a centre and 1 point on a share nine times in ten, but another choice of orbitals often changes a share by 10 to 60% of itself, and typically moves a centre by 0.1 eV, or by 0.3 for an early metal's d and 0.7 for a metal's p."}, "notes": ["Our DFT code projects the states on free atoms' orbitals, made orthogonal by Löwdin's method, and our own script averages over energy, so counts and shares are approximate.", "A shell's centre is the mean energy of the middle 80% of its filled states, over all its element's atoms, and its marks are the means around their 10% and 90% points. Its count includes its share of the bonds, so a formally empty shell has one too.", "Energies are from the Fermi level, and states are counted down to −17 eV. A shell may have gaps between its marks, so its centre is a mean and needn't be a level. Weight in a distant band can pull a mark far out, and the centre too.", "Densities of states are of both spins, and are converged to about 5%, except beside narrow peaks and in dips. Those at the Fermi level are averaged over about 0.1 eV, so beside a steep edge they take in its tail.", "The rest of the states lies in shells that aren't named, such as most elements' outer s, or in no orbital, as between the atoms.", "These states are calculated without spin–orbit coupling, which would split In 5p and Sn 5p.", "The remaining notes are on the crystal's structure and ground state.", "r²SCAN puts grey tin, the reference for Sn, about 0.1 eV per atom too far below white tin, the metal (against the real difference in Mehl et al., arXiv:2010.07168). So a metal's formation energy can be about 0.1 eV too high for each Sn atom, as our fit to measured intermetallics also finds, with a wide scatter. That changes its energy above the hull only where elemental Sn is a competing phase."], "values": {"filled_shells": {"In 5s": {"electrons_per_atom": 1.2, "centre_eV": -4.51, "lower_mark_eV": -8.8, "upper_mark_eV": -1.0}, "In 5p": {"electrons_per_atom": 1.6, "centre_eV": -4.14, "lower_mark_eV": -8.9, "upper_mark_eV": -0.6}, "Ga 4s": {"electrons_per_atom": 1.4, "centre_eV": -5.04, "lower_mark_eV": -9.3, "upper_mark_eV": -1.2}, "Ga 4p": {"electrons_per_atom": 1.7, "centre_eV": -4.05, "lower_mark_eV": -9.3, "upper_mark_eV": -0.6}, "Sn 5s": {"electrons_per_atom": 1.5, "centre_eV": -6.48, "lower_mark_eV": -10.2, "upper_mark_eV": -1.8}, "Sn 5p": {"electrons_per_atom": 2.2, "centre_eV": -3.54, "lower_mark_eV": -8.4, "upper_mark_eV": -0.6}}, "states_at_the_fermi_level_per_eV_per_atom": 0.46, "mean_states_per_eV_per_atom_in_ranges_from_the_fermi_level": {"−1.5 to 0 eV": 0.44, "−0.3 to 0 eV": 0.44, "0 to 0.3 eV": 0.46, "0 to 1.5 eV": 0.46}, "shares_at_the_fermi_level_percent": {"Sn 5p": 34, "Ga 4p": 34, "Ga 4s": 12, "Sn 5s": 8, "In 5p": 6, "In 5s": 3, "the rest": 3}, "states_at_the_fermi_level_per_eV_per_atom_of_its_element": {"In 5s": 0.13, "In 5p": 0.28, "Ga 4s": 0.11, "Ga 4p": 0.31, "Sn 5s": 0.087, "Sn 5p": 0.39}}, "structure": {"cell": {"a": 3.764, "c": 16.018}, "sites": [["In", "1a", 0, 0, 0], ["Ga", "1d", 0.5, 0.5, 0.5], ["Ga", "2h", 0.5, 0.5, 0.1036], ["Ga", "2h", 0.5, 0.5, 0.2989], ["Sn", "2g", 0, 0, 0.2], ["Sn", "2g", 0, 0, 0.3986]], "relaxed_in": "r²SCAN", "starting_structure": "a calculated one from the Alexandria database"}, "ground_state": {"method": "r²SCAN", "program": "our DFT code", "energy_above_hull_meV_per_atom": 201, "magnetic_order": "none"}, "notes_on_the_results": {"notes": ["Within 1.5 eV of the Fermi level the density of states, per eV and atom and averaged over about 0.1 eV, is highest (0.50) at +1.45 eV. Within 1.5 eV of the Fermi level it is lowest (0.42) at −1.45 eV."]}, "run_times": {"this_property": ["Our DFT code, r²SCAN single point with density of states (10 atoms, 300 k-points, 1,296-point k-mesh for the density of states): 22 s on 16 vCPUs (AMD EPYC)."]}}